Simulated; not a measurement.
{"formula": "Ca2Ru3O8", "space_group": "C2/m", "property": "dielectric response", "method": {"name": "r²SCAN finite displacements for the vibrations and the Born charges, by forces and Berry phases, and HSE06 perturbation theory for the electronic permittivity, at 0 K, in its magnetic order and averaged over that order's domains", "program": "dft", "known_error": "In our tests of this method on magnetic insulators in which HSE06 gave a value, most of them with a U, the electronic permittivity was typically 5% from the measured one (12 crystals, whose mean errors reached 10%), and the static one typically 7% (15, many measured at room temperature, whose mean errors reached 21%), but no tested crystal had a moment on a 4d or 5d metal."}, "notes": ["Perturbation theory here doesn't take r²SCAN with spin, so the electronic permittivity is HSE06's, on the same structure.", "The indices and the reflectance, at normal incidence, hold well below the gap and above the vibrations, and the polarisability is by Clausius and Mossotti's relation. A single permittivity is a mean over directions, and the single index and the reflectance follow from the mean electronic permittivity. The principal indices are listed lowest first, and the birefringence is their spread.", "Tensors have x along a and y in the plane of a and b, and a Born tensor is that of the atom at its site's listed position, with a row for each direction of the field. An element's sites are numbered in the structure's order.", "The listed frequencies are harmonic, at Γ and transverse, with each degenerate set given once. Stability away from Γ wasn't calculated.", "The remaining notes are on the crystal's structure and ground state.", "r²SCAN can choose the wrong magnetic order, or give one to a crystal that really has none."], "caution": "Some of these results are doubtful; see the notes after them.", "structure": {"cell": {"a": 11.111, "b": 6.291, "c": 5.067, "beta": 110.21}, "sites": [["Ca", "4i", 0.2776, 0, 0.8402], ["Ru", "2a", 0, 0, 0], ["Ru", "4h", 0, 0.258, 0.5], ["O", "4i", 0.0982, 0, 0.4168], ["O", "4i", 0.4013, 0, 0.5588], ["O", "8j", 0.1086, 0.2183, 0.9]], "relaxed_in": "r²SCAN", "starting_structure": "a calculated one from the Alexandria database"}, "values": {"static_permittivity": 14.5, "electronic_permittivity": 5.39, "ionic_permittivity": 9.06, "refractive_index": 2.32, "principal_refractive_indices": [1.892, 2.445, 2.574], "birefringence": 0.681, "reflectance_below_the_gap": 0.158, "electronic_polarisability_Å3_per_formula_unit": 23.6, "static_permittivity_tensor": [[9.72, 0, -2.81], [0, 14.1, 0], [-2.81, 0, 19.6]], "electronic_permittivity_tensor": [[3.81, 0, -0.7], [0, 6.62, 0], [-0.7, 0, 5.75]], "born_charges_e": [{"site": "Ca", "mean": 2.72, "tensor": [[3.38, 0, 0.31], [0, 2.16, 0], [0.53, 0, 2.61]]}, {"site": "Ru1", "mean": 3.11, "tensor": [[3.19, 0, -0.87], [0, 3.05, 0], [-2.78, 0, 3.1]]}, {"site": "Ru2", "mean": 4.66, "tensor": [[1.82, 0, -0.94], [0, 6.12, 0], [-0.16, 0, 6.03]]}, {"site": "O1", "mean": -1.93, "tensor": [[-0.96, 0, 0.62], [0, -0.92, 0], [-1.02, 0, -3.92]]}, {"site": "O2", "mean": -2.38, "tensor": [[-1.68, 0, 0.5], [0, -4.21, 0], [0.07, 0, -1.24]]}, {"site": "O3", "mean": -2.31, "tensor": [[-2.07, -0.73, -0.03], [-1.09, -2.34, 0.77], [0.98, 0.68, -2.52]]}], "infrared_active_frequencies_cm-1": [147, 168, 194, 215, 216, 224, 289, 334, 388, 438, 447, 462, 476, 532, 547, 555, 566, 572], "permittivity_that_each_adds": [0.03, 0.03, 0.52, 1.61, 0.29, 1.1, 0.99, 0.09, 0.5, 0.85, 0.22, 0.53, 0.61, 0.73, 0.28, 0.34, 0.05, 0.3], "other_optical_frequencies_cm-1": [133, 186, 203, 213, 248, 249, 297, 342, 356, 395, 406, 450, 521, 524, 552, 570, 602, 636], "highest_polar_longitudinal_frequency_cm-1": 708}, "ground_state": {"method": "r²SCAN", "program": "dft", "energy_above_hull_meV_per_atom": 35, "magnetic_order": "antiferromagnetic"}, "notes_on_the_results": {"notes": ["Of the 9.06 that the ions add to the mean permittivity, 1.61 comes from the vibration at 215 cm⁻¹ (kinetic energy 52% Ru, 33% Ca and 14% O), 1.10 from that at 224 cm⁻¹ (48% O, 33% Ca and 19% Ru) and 0.99 from that at 289 cm⁻¹ (43% Ca, 43% O and 14% Ru). The lowest vibration that adds 0.1 or more is at 194 cm⁻¹ (43% Ca, 43% Ru and 14% O), and adds 0.52. The polar vibrations' mean frequency, weighted by what each adds and taken over inverse squares, is 288 cm⁻¹.", "The lowest optical vibration's kinetic energy is 74% Ru, 15% O and 11% Ca, and the highest one's 99% O.", "Where the gap without exact exchange is narrow or closed, as it is here, HSE06's electronic permittivity can be far off.", "Whether it has a gap depends on its magnetic state, since it is a metal in at least one other that was tried.", "The structure's symmetry forbids piezoelectricity.", "For comparison, the crystal was relaxed again and calculated wholly in PBEsol, with a U of 3.5 eV on Ru. Its volume there is 0.9% smaller. Its gap on the k-mesh is then 1.21 eV. That gives a mean electronic permittivity of 6.08 and a static one of 12.8, with the lowest vibration at 151 cm⁻¹. That relaxation, and any run in PBEsol with phonons or Berry phases, count in this record's times, but not in its values.", "The remaining notes are on the crystal's structure and ground state.", "Without a U, the gap in r²SCAN of a compound with moments on an open d shell can be several times too narrow.", "The ground state leaves out spin–orbit coupling, which is strong on Ru, and can change or remove the moments, and with them the order and any gap."]}, "run_times": {"this_property": ["r²SCAN finite-difference Γ-point phonons with their ground state (26 atoms, 140 k-points, spin-polarised): 21 min on 16 vCPUs (AMD EPYC).", "r²SCAN single point with Berry-phase polarisation, 40 runs (26 atoms, 192 k-points, spin-polarised): 37 s to 2.1 min each on 16 vCPUs, summing to 65 min.", "HSE06 single point (26 atoms, 24 k-points, spin-polarised): 58 s on 16 vCPUs (AMD EPYC).", "HSE06 DFPT permittivity and Born charges with their ground state (26 atoms, 24 k-points, further k-points of its own for the field's response, spin-polarised): 9.7 min on 32 vCPUs (AMD EPYC).", "PBEsol+U single point, 3 runs (26 atoms, spin-polarised): from 9 s (30 k-points) to 43 s (140 k-points) on 16 vCPUs (AMD EPYC), summing to 63 s.", "PBEsol+U search for the lowest filling of the orbitals (26 atoms, 12 k-points, spin-polarised, light settings): 2.7 min on 4 vCPUs (AMD EPYC).", "PBEsol+U relaxation (26 atoms, 30 k-points, spin-polarised, 6 steps): 19 s on 16 vCPUs (AMD EPYC).", "PBEsol+U single point with band energies, 3 runs (26 atoms, 140 k-points, spin-polarised): from 38 s (bands at 15 k-points) to 50 s (bands at 135 k-points) on 16 vCPUs (AMD EPYC), summing to 2.1 min.", "PBEsol+U DFPT Γ-point phonons, permittivity and Born charges with their ground state (26 atoms, 80 k-points, further k-points of its own for the field's response, spin-polarised): 17 min on 16 vCPUs (AMD EPYC).", "Together these used 34 vCPU-hours."]}}